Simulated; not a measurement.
{"series": "Responses to fields and strains: Hf0.5Zr0.5O2 with 4 X on cation sites, in a cell of 32 formula units, as a (001) film at +2% strain", "what_changes": "the element X", "about": "These values are gathered from the members' own records, and the series may have further members that aren't given here. A pair of members is compared in the methods that have both. The methods disagree on it if two put it in opposite orders, each by more than any stated margin, and it's otherwise too close to tell if one is within that margin. Signs are counted likewise. A percentage is null where the mean size is within the margin. Agreement between methods doesn't show that they're right.", "quantities": [{"quantity": "the polar phase's static permittivity normal to the film", "methods_and_checks": ["DFT, for one domain at 0 K, from structures that the learned potential PET-MAD proposed. Each functional has its own relaxations. Against measurements, the static permittivity of stress-free cells in r²SCAN+rVV10 had errors of −31 to +145% (8 values) in HfO2 and its alloys and −11 to +27% (6 values) in ZrO2 and its alloys."], "members": [{"member": "Ce", "r²SCAN+rVV10": 29.8, "r²SCAN": 31.4, "PBEsol": 31.0, "LDA": 28.7}, {"member": "Ti", "r²SCAN+rVV10": 39.2, "PBEsol": 37.9, "LDA": 30.8}], "agreement": {"margin": 0.3, "all methods": {"on_each_member's_sign": {"agree": 2, "disagree": 0}, "on_each_pair's_order": {"agree": 1, "disagree": 0}}, "PBEsol against r²SCAN+rVV10": {"on_each_member's_sign": {"agree": 2, "disagree": 0}, "on_each_pair's_order": {"agree": 1, "disagree": 0}, "mean_difference": -0.05, "mean_absolute_difference_as_percent_of_the_mean_size": 3.6, "mean_absolute_difference_in_changes_between_members_as_percent_of_their_mean_size": 26.6}, "LDA against r²SCAN+rVV10": {"on_each_member's_sign": {"agree": 2, "disagree": 0}, "on_each_pair's_order": {"agree": 1, "disagree": 0}, "mean_difference": -4.75, "mean_absolute_difference_as_percent_of_the_mean_size": 13.8, "mean_absolute_difference_in_changes_between_members_as_percent_of_their_mean_size": 77.7}}}, {"quantity": "the polar phase's e33, in C/m²", "methods_and_checks": ["DFT, for one domain at 0 K, from structures that the learned potential PET-MAD proposed. Each functional has its own relaxations. Signs are for an axis along the polarisation, as counted from the fluorite structure. This quantity wasn't checked against measurements in HfO2 or ZrO2."], "members": [{"member": "Ce", "r²SCAN+rVV10": -2.34, "r²SCAN": -2.32, "PBEsol": -2.22, "LDA": -2.32}, {"member": "Ti", "r²SCAN+rVV10": -3.52, "PBEsol": -2.96, "LDA": -2.64}], "agreement": {"margin": 0.015, "all methods": {"on_each_member's_sign": {"agree": 2, "disagree": 0}, "on_each_pair's_order": {"agree": 1, "disagree": 0}}, "PBEsol against r²SCAN+rVV10": {"on_each_member's_sign": {"agree": 2, "disagree": 0}, "on_each_pair's_order": {"agree": 1, "disagree": 0}, "mean_difference": 0.34, "mean_absolute_difference_as_percent_of_the_mean_size": 11.6, "mean_absolute_difference_in_changes_between_members_as_percent_of_their_mean_size": 37.3}, "LDA against r²SCAN+rVV10": {"on_each_member's_sign": {"agree": 2, "disagree": 0}, "on_each_pair's_order": {"agree": 1, "disagree": 0}, "mean_difference": 0.45, "mean_absolute_difference_as_percent_of_the_mean_size": 15.4, "mean_absolute_difference_in_changes_between_members_as_percent_of_their_mean_size": 72.9}}}, {"quantity": "the polar phase's d33 with its plane clamped, in pm/V", "methods_and_checks": ["DFT, for one domain at 0 K, from structures that the learned potential PET-MAD proposed. Each functional has its own relaxations. Signs are for an axis along the polarisation, as counted from the fluorite structure. This quantity wasn't checked against measurements in HfO2 or ZrO2."], "members": [{"member": "Ce", "r²SCAN+rVV10": -7.02, "r²SCAN": -6.96, "PBEsol": -6.84, "LDA": -6.92}, {"member": "Ti", "note": "Its own record lists a doubt. The polar phase's softest strain has a modulus of 34 GPa in r²SCAN+rVV10, 33 GPa in PBEsol and 57 GPa in LDA, so the constants d that involve it are uncertain.", "r²SCAN+rVV10": -10.87, "PBEsol": -9.11, "LDA": -7.89}], "agreement": {"margin": 0.05, "all methods": {"on_each_member's_sign": {"agree": 2, "disagree": 0}, "on_each_pair's_order": {"agree": 1, "disagree": 0}}, "PBEsol against r²SCAN+rVV10": {"on_each_member's_sign": {"agree": 2, "disagree": 0}, "on_each_pair's_order": {"agree": 1, "disagree": 0}, "mean_difference": 0.97, "mean_absolute_difference_as_percent_of_the_mean_size": 10.8, "mean_absolute_difference_in_changes_between_members_as_percent_of_their_mean_size": 41.0}, "LDA against r²SCAN+rVV10": {"on_each_member's_sign": {"agree": 2, "disagree": 0}, "on_each_pair's_order": {"agree": 1, "disagree": 0}, "mean_difference": 1.54, "mean_absolute_difference_as_percent_of_the_mean_size": 17.2, "mean_absolute_difference_in_changes_between_members_as_percent_of_their_mean_size": 74.8}}}, {"quantity": "the monoclinic phase's static permittivity normal to the film, with its long axis (when stress-free) in the film's plane and its twofold axis in the film's plane", "methods_and_checks": ["DFT, for one domain at 0 K, from structures that the learned potential PET-MAD proposed. Each functional has its own relaxations. Against measurements, the static permittivity of stress-free cells in r²SCAN+rVV10 had errors of −31 to +145% (8 values) in HfO2 and its alloys and −11 to +27% (6 values) in ZrO2 and its alloys."], "members": [{"member": "Ce", "r²SCAN+rVV10": 23.0, "r²SCAN": 23.4, "PBEsol": 23.8, "LDA": 22.8}, {"member": "Ti", "r²SCAN+rVV10": 24.4, "r²SCAN": 25.2, "PBEsol": 25.2, "LDA": 23.7}], "agreement": {"margin": 0.2, "all methods": {"on_each_member's_sign": {"agree": 2, "disagree": 0}, "on_each_pair's_order": {"agree": 1, "disagree": 0}}, "r²SCAN against r²SCAN+rVV10": {"on_each_member's_sign": {"agree": 2, "disagree": 0}, "on_each_pair's_order": {"agree": 1, "disagree": 0}, "mean_difference": 0.6, "mean_absolute_difference_as_percent_of_the_mean_size": 2.5, "mean_absolute_difference_in_changes_between_members_as_percent_of_their_mean_size": 28.6}, "PBEsol against r²SCAN+rVV10": {"on_each_member's_sign": {"agree": 2, "disagree": 0}, "on_each_pair's_order": {"agree": 1, "disagree": 0}, "mean_difference": 0.8, "mean_absolute_difference_as_percent_of_the_mean_size": 3.4, "mean_absolute_difference_in_changes_between_members_as_percent_of_their_mean_size": 0.0}, "LDA against r²SCAN+rVV10": {"on_each_member's_sign": {"agree": 2, "disagree": 0}, "on_each_pair's_order": {"agree": 1, "disagree": 0}, "mean_difference": -0.45, "mean_absolute_difference_as_percent_of_the_mean_size": 1.9, "mean_absolute_difference_in_changes_between_members_as_percent_of_their_mean_size": 35.7}}}]}